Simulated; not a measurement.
{"formula": "Na9FeMo6O24", "space_group": "R-3", "property": "Bader charges", "method": {"name": "r²SCAN+U (U = 2.5 eV on Fe and 2.7 eV on Mo), with Bader's analysis of the density", "program": "our DFT code", "known_error": "In our tests on over 100 crystals, our DFT code's and VASP's mean charges of an element differed by 0.01 e in the median, and by about 0.3 e at most, in perchlorates, where our DFT code's match a calculation with all the electrons."}, "notes": ["Sites are numbered by element in the order of the structure's list, and are given only where an element's atoms differ by 0.05 e or more.", "A Bader charge is not an oxidation state: in a salt it's usually smaller, and in an alloy it also counts how the atoms share the space.", "Our own script averages the atoms' charges, and gives any maximum of the density on a bond between two like atoms of a non-metal or metalloid to those atoms.", "The remaining notes are on the crystal's structure and ground state.", "In our tests on oxides, the gap in r²SCAN with a U missed measured ones by 0.5 eV on average, and was about as often too wide as too narrow.", "r²SCAN+U can choose the wrong magnetic order, or give one to a crystal that really has none."], "caution": "The crystal's structure or ground state is in some doubt; see the notes after the results.", "structure": {"cell": {"a": 14.76, "c": 19.106}, "sites": [["Na", "18f", 0.0295, 0.2378, 0.2467], ["Na", "18f", 0.0299, 0.2378, 0.051], ["Na", "18f", 0.0281, 0.2536, 0.451], ["Fe", "6c", 0, 0, 0.257], ["Mo", "18f", 0.0057, 0.1962, 0.6365], ["Mo", "18f", 0.0324, 0.2069, 0.8549], ["O", "18f", -0.0018, 0.4009, 0.4926], ["O", "18f", 0.0244, 0.6411, 0.9876], ["O", "18f", 0.0548, 0.8272, 0.4464], ["O", "18f", 0.0554, 0.9261, 0.3167], ["O", "18f", 0.0754, 0.2076, 0.9406], ["O", "18f", 0.0702, 0.1336, 0.7973], ["O", "18f", 0.0832, 0.5571, 0.2943], ["O", "18f", 0.0886, 0.5623, 0.8122]], "relaxed_in": "r²SCAN+U (U = 2.5 eV on Fe and 2.7 eV on Mo)", "starting_structure": "a calculated one from the Materials Project"}, "values": {"mean_charges_e": {"Na": 0.9, "Fe": 2.02, "Mo": 2.74, "O": -1.11}, "charges_of_unlike_sites_e": {"O1": -1.12, "O2": -1.12, "O3": -1.11, "O4": -1.14, "O5": -1.07, "O6": -1.16, "O7": -1.05, "O8": -1.06}, "mean_basin_volumes_Å3": {"Na": 8.8, "Fe": 7.5, "Mo": 11.0, "O": 17.9}}, "ground_state": {"method": "r²SCAN+U", "program": "our DFT code", "energy_above_hull_meV_per_atom": 19, "magnetic_order": "ferromagnetic", "kind_of_order_is_decided_in_this_method": false}, "notes_on_the_results": {"notes": ["The basins leave out 3% of the cell, where the density is under 0.001 electrons per bohr³.", "The remaining notes are on the crystal's structure and ground state.", "The magnetic order is undecided, since the lowest states are too close to rank with confidence. The spins lie 9.0 Å or more apart and hardly couple, so they would be paramagnetic at all but the lowest temperatures."]}, "run_times": {"this_property": ["Our DFT code, r²SCAN+U single point with Bader charges (80 atoms, 32 k-points, spin-polarised): 2.7 min on 16 vCPUs (Intel Xeon)."]}}